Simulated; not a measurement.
{"formula": "Lu3Ga5O12", "space_group": "Ia-3d", "property": "point defect", "of": {"defect": "Ga on Lu's site"}, "method": {"name": "HSE06 supercell at one k-point, with the atoms held where r²SCAN left them after a search in PBEsol, and corrected for its size", "program": "VASP 6.6.1, with our DFT code for the band gap and the permittivities, and pydefect 0.10.1 for the correction", "known_error": "This sort of defect wasn't checked systematically, but donors' levels deeper than 0.1 eV were 0.3 eV from measured ones on average, and anion vacancies' 0.5 eV; it binds localised holes less deeply than our study in r²SCAN, by up to 2 eV in the widest gaps."}, "notes": ["An electron that might trap itself beside it wasn't sought.", "The remaining notes are on the crystal's structure and ground state.", "The gap in r²SCAN is typically 20 to 30% too narrow, by our tests."], "caution": "Some of these results are doubtful; see the notes after them.", "values": {"stable_charges": null, "transition_levels": null}, "structure": {"cell": {"a": 12.172}, "sites": [["Lu", "24c", 0.125, 0, 0.25], ["Ga", "16a", 0, 0, 0], ["Ga", "24d", 0.375, 0, 0.25], ["O", "96h", 0.0266, 0.0569, 0.6505]], "relaxed_in": "r²SCAN", "starting_structure": "a calculated one from the Materials Project"}, "ground_state": {"method": "r²SCAN", "program": "our DFT code", "energy_above_hull_meV_per_atom": 0, "magnetic_order": "none"}, "notes_on_the_results": {"notes": ["Charges from +4 to −2 were calculated, in a supercell of 80 atoms whose images lie 10.5 Å apart. There, at one mean-value k-point, away from Γ, VASP relaxed 25 defect structures with PBEsol, and then, with r²SCAN, the best at each charge that the defect held. A relaxation stops, often at its first step in the second functional, once it is predicted to gain under 4 meV more in the first or 8 meV in the second, and that gain is counted. One that runs out of steps may have up to 50 meV left. The size correction (after Kumagai and Oba) uses a static permittivity of 13.2.", "VASP then ran HSE06 on five of the defect's structures and on the perfect cell, with the atoms held. Those are the states that were stable in r²SCAN or might become so, and the hybrid hasn't tested any other charge. The valence-band top is the perfect cell's highest level, moved by r²SCAN's step from its k-point to the true top, and the gap of 5.2 eV is HSE06's by our DFT code.", "Its levels in HSE06 aren't settled, since the study in r²SCAN, with self-interaction taken out, traps a hole on it, and the hybrid binds it less than that study does, and by under 0.6 eV if at all, on a structure from that study.", "Counting from the valence-band top, the study from r²SCAN's energies, in the same gap, has (+1/0) at 1.00 eV; (0/−2) at 4.64 eV. That study's energy at a charge of +1 isn't plain r²SCAN's, whose self-interaction tends to spread a carrier. The trapped hole's energy is taken from its orbital, as calculated in the same structure without that carrier.", "These further numbers aren't settled. By HSE06's own states, at +2, +1, 0, −1 and −2, (+2/+1) lies 0.35 eV above the valence-band top, (+1/0) lies 0.60 eV above the valence-band top and (0/−2) lies 0.56 eV below the conduction-band bottom."]}, "run_times": {"this_property": ["Our DFT code, r²SCAN single point (80 atoms, 3×3×3 k-mesh): 17 s on 16 vCPUs (AMD EPYC).", "Our DFT code, HSE06 single point (80 atoms, 2×2×2 k-mesh): 3.9 min on 32 vCPUs (AMD EPYC).", "Our DFT code, r²SCAN single point with band energies (80 atoms, 3×3×3 k-mesh, bands at 4 k-points): 20 s on 16 vCPUs (AMD EPYC).", "Our DFT code, r²SCAN DFPT Γ-point phonons, permittivity and Born charges with their ground state (80 atoms, 3×3×3 k-mesh, further k-points of its own for the field's response): 8.7 min on 16 vCPUs (AMD EPYC).", "pydefect, finite-size charge corrections, 42 runs: 1 to 4 s each on 4 vCPUs, summing to 95 s.", "Its runs, timed or not, include those on the perfect crystal, and the semilocal search for the defect's structures."]}}